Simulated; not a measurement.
{"formula": "CaY2O4", "space_group": "Cmcm", "property": "point defect", "of": {"defect": "interstitial Ca"}, "method": {"name": "HSE06 supercell at one k-point, with the atoms held where r²SCAN left them after a search in PBEsol, and corrected for its size", "program": "VASP 6.6.1, with our DFT code for the band gap and the permittivities, and pydefect 0.10.1 for the correction"}, "notes": ["Charges from +2 to 0 were calculated, in a supercell of 70 atoms whose images lie 9.9 Å apart. There, at one mean-value k-point, away from Γ, VASP relaxed six defect structures with PBEsol, and then, with r²SCAN, the best at each charge that the defect held. A relaxation stops, often at its first step in the second functional, once it is predicted to gain under 4 meV more in the first or 8 meV in the second, and that gain is counted. One that runs out of steps may have up to 50 meV left. The size correction (after Kumagai and Oba) uses a static permittivity of 17 to 45 by axis.", "Only its likeliest places were calculated, so a lower one may have been missed. Only the nearest neighbours are listed, so longer bonds may be left out.", "The remaining notes are on the crystal's structure and ground state.", "The gap in r²SCAN is typically 20 to 30% too narrow, by our tests."], "caution": "Some of these results are doubtful; see the notes after them.", "values": {"host_band_gap_eV": 4.72, "stable_charges": [2, 1, 0], "further_charges_may_be_stable": true, "transition_levels": [{"charges": "+2/+1", "above_valence_band_eV": 4.64, "below_conduction_band_eV": 0.08, "kind": "shallow donor"}, {"charges": "+1/0", "above_valence_band_eV": null, "below_conduction_band_eV": null}]}, "structure": {"cell": {"a": 3.299, "b": 10.991, "c": 10.884}, "sites": [["Ca", "4c", 0, 0.1122, 0.25], ["Y", "8f", 0, 0.3677, 0.0745], ["O", "4a", 0, 0, 0], ["O", "4c", 0, 0.4673, 0.25], ["O", "8f", 0, 0.2673, 0.6133]], "relaxed_in": "r²SCAN", "starting_structure": "a calculated one from the Materials Project"}, "ground_state": {"method": "r²SCAN", "program": "our DFT code", "energy_above_hull_meV_per_atom": 74, "magnetic_order": "none"}, "notes_on_the_results": {"notes": ["VASP then ran HSE06 on two of the defect's structures and on the perfect cell, with the atoms held. Those are the states that were stable in r²SCAN or might become so, and the hybrid hasn't tested any other charge. The valence-band top is the perfect cell's highest level, moved by r²SCAN's step from its k-point to the true top, and the gap of 4.7 eV is HSE06's by our DFT code.", "As the Fermi level rises through the gap, the defect's charge goes from +2 to +1, then 0. (+2/+1) is shallow: no deeper state of its electron was found, and a hydrogen-like model with a calculated band mass of 0.81 free-electron masses binds it by roughly 0.077 eV. (+1/0) isn't settled: at a charge of 0, its electron might trap itself in so polar a crystal, and no distortion that would trap it was calculated. It isn't known whether the defect can turn negative.", "Counting from the valence-band top, the study from r²SCAN's energies, in the same gap, has (+2/+1) at 4.53 eV; (+1/0) not settled. That study's energy at a charge of +1 isn't plain r²SCAN's, whose self-interaction tends to spread a carrier. The trapped electron's energy is taken from its orbital, as calculated in the same structure without that carrier. Not all of that study's levels are settled.", "At a charge of +2, it has 4 O at 2.10 Å.", "At a charge of +1, HSE06 leaves a force of 1.4 eV/Å, net of any in the perfect cell, on an atom of a localised state that misses being stable by 0.29 eV, so that state might gain up to some tenths of an eV by relaxing.", "A shallow level's depth isn't the hybrid's own, since the model takes its mass and permittivity from the study in r²SCAN. HSE06 often makes so wide a gap too narrow, by a few tenths of an eV or, in the widest, by over 2 eV, so levels may lie further from one edge or both than is given, and one just inside the true gap may be missed.", "The remaining notes are on the crystal's structure and ground state.", "Another structure of this formula, one from the Materials Project in space group Fd-3m, lies 17 meV per atom below the crystal."], "on_the_method": {"known_error": "This sort of defect wasn't checked systematically, but donors' levels deeper than 0.1 eV were 0.3 eV from measured ones on average, and anion vacancies' 0.5 eV."}}, "run_times": {"this_property": ["Our DFT code, r²SCAN single point (14 atoms, 81 k-points): 7 s on 4 vCPUs (AMD EPYC).", "Our DFT code, HSE06 single point (14 atoms, 24 k-points): 10 s on 16 vCPUs (AMD EPYC).", "Our DFT code, r²SCAN single point with band energies (14 atoms, 96 k-points, bands at 4 k-points): 7 s on 4 vCPUs (AMD EPYC).", "Our DFT code, r²SCAN DFPT Γ-point phonons, permittivity and Born charges with their ground state (14 atoms, 81 k-points, further k-points of its own for the field's response): 35 s on 16 vCPUs (AMD EPYC).", "pydefect, finite-size charge corrections, 10 runs: 2 to 3 s each on 4 vCPUs (AMD EPYC), summing to 27 s.", "Its runs, timed or not, include those on the perfect crystal, and the semilocal search for the defect's structures."]}}